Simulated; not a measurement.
{"formula": "Ag2HgZnF6", "space_group": "P2_1/c", "property": "Bader charges", "method": {"name": "r²SCAN, with Bader's analysis of the density", "program": "our DFT code", "known_error": "In our tests on over 100 crystals, our DFT code's and VASP's mean charges of an element differed by 0.01 e in the median, and by about 0.3 e at most, in perchlorates, where our DFT code's match a calculation with all the electrons."}, "notes": ["A Bader charge is not an oxidation state: in a salt it's usually smaller, and in an alloy it also counts how the atoms share the space.", "Our own script averages the atoms' charges, and gives any maximum of the density on a bond between two like atoms of a non-metal or metalloid to those atoms.", "The values leave out spin–orbit coupling.", "The remaining notes are on the crystal's structure and ground state.", "r²SCAN puts Cu's and Ag's filled d levels too high, so such a compound's gap is typically 1 to 2 eV too narrow, and can close."], "values": {"mean_charges_e": {"Ag": 0.8, "Hg": 1.31, "Zn": 1.52, "F": -0.74}, "mean_basin_volumes_Å3": {"Ag": 18.5, "Hg": 17.3, "Zn": 8.3, "F": 12.7}}, "structure": {"cell": {"a": 5.75, "b": 5.891, "c": 10.041, "beta": 125.04}, "sites": [["Ag", "4e", 0.2289, 0.0652, 0.7495], ["Hg", "2a", 0, 0, 0], ["Zn", "2d", 0.5, 0, 0.5], ["F", "4e", 0.1532, 0.1831, 0.4389], ["F", "4e", 0.2674, 0.7129, 0.4403], ["F", "4e", 0.3859, 0.0362, 0.2693]], "relaxed_in": "r²SCAN", "starting_structure": "a calculated one from the Alexandria database"}, "ground_state": {"method": "r²SCAN", "program": "our DFT code", "energy_above_hull_meV_per_atom": 20, "magnetic_order": "none"}, "run_times": {"this_property": ["Our DFT code, r²SCAN single point with Bader charges (20 atoms, 150 k-points): 17 s on 16 vCPUs (Intel Xeon)."]}}